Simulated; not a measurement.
{"formula": "Sc2Pd4GaSi", "space_group": "Amm2", "property": "electric field gradients and quadrupole couplings", "method": {"name": "r²SCAN", "program": "our DFT code", "known_error": "In our tests on 74 crystals, 83 quadrupole couplings of various elements lay typically 10% from the measured ones, and within 25% four times in five, though small ones can be far off."}, "notes": ["The gradients are for atoms at rest. Vzz is the tensor's principal value of largest size. A coupling is the size of eQVzz/h, for the isotope's tabulated quadrupole moment Q (Stone, IAEA, INDC(NDS)-0833, 2021). A site's number counts its element's sites in the structure's order."], "caution": "Some of these results are doubtful; see the notes after them.", "values": {"sites": {"Sc1": {"Vzz_1e21_V_per_m2": 1.74, "asymmetry": 0.92, "isotope": "45Sc", "quadrupole_coupling_size_MHz": 9.23, "highest_NQR_line_MHz": 1.8}, "Sc2": {"Vzz_1e21_V_per_m2": 1.53, "asymmetry": 0.78, "isotope": "45Sc", "quadrupole_coupling_size_MHz": 8.15, "highest_NQR_line_MHz": 1.63}, "Pd1": {"Vzz_1e21_V_per_m2": 6.61, "asymmetry": 0.35, "isotope": "105Pd", "quadrupole_coupling_size_MHz": 105, "highest_NQR_line_MHz": 30.9}, "Pd2": {"Vzz_1e21_V_per_m2": 7.86, "asymmetry": 0.49, "isotope": "105Pd", "quadrupole_coupling_size_MHz": 125, "highest_NQR_line_MHz": 36.1}, "Ga": {"Vzz_1e21_V_per_m2": -3.75, "asymmetry": 0.74, "Vzz_axis": "along a", "isotope": "69Ga", "quadrupole_coupling_size_MHz": 15.5, "highest_NQR_line_MHz": 8.43}, "Si": {"Vzz_1e21_V_per_m2": 1.61, "asymmetry": 0.48}}}, "structure": {"cell": {"a": 7.218, "b": 3.518, "c": 10.186}, "sites": [["Sc", "2a", 0, 0, 0], ["Sc", "2b", 0.5, 0, 0.0825], ["Pd", "4c", 0.2063, 0, 0.6742], ["Pd", "4c", 0.3064, 0, 0.4018], ["Ga", "2a", 0, 0, 0.2794], ["Si", "2b", 0.5, 0, 0.8025]], "relaxed_in": "r²SCAN", "starting_structure": "a calculated one from the Open Quantum Materials Database"}, "ground_state": {"method": "r²SCAN", "program": "our DFT code", "energy_above_hull_meV_per_atom": 11, "magnetic_order": "none"}, "notes_on_the_results": {"notes": ["By Löwdin's projections, Ga's p orbital along the axis of Vzz holds 0.88 electrons, and the two across it 0.81 each on average. These counts move charge from anions to cations, so they compare only between sites with like neighbours, and to about 0.03 electron. In our tests an imbalance of under 0.2 electron followed the gradient poorly.", "The gradient at Pd1 and Pd2 is what is left of large parts that cancel. In our repeats of gradients over 0.3 × 10²¹ V/m² that passed our other checks, our DFT code's and VASP's sizes differed by over a quarter at 3 of 36 sites of Pd and 12 of 55 of Pt.", "At Sc1, Sc2, Pd1, Pd2 and Si, a coarser mesh of k-points may change the gradient by up to a quarter, or by 0.04 × 10²¹ V/m² where it is small.", "Where the asymmetry is near 1, Vzz's sign and axis say little."]}, "run_times": {"this_property": ["Our DFT code, r²SCAN single point with electric field gradients, 2 runs (8 atoms): 26 s (1,500 k-points) and 46 s (3,072 k-points) on 16 vCPUs (AMD EPYC).", "Our DFT code, r²SCAN single point (8 atoms, 750 k-points): 52 s on 4 vCPUs (AMD EPYC).", "Together these used 23 vCPU-minutes."]}}